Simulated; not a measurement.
{"formula": "Y2(CN2)NBr", "space_group": "Cmmm", "property": "Bader charges", "method": {"name": "r²SCAN, with Bader's analysis of the density", "program": "our DFT code", "known_error": "In our tests on over 100 crystals, our DFT code's and VASP's mean charges of an element differed by 0.01 e in the median, and by about 0.3 e at most, in perchlorates, where our DFT code's match a calculation with all the electrons."}, "notes": ["Sites are numbered by element in the order of the structure's list, and are given only where an element's atoms differ by 0.05 e or more.", "A Bader charge is not an oxidation state: in a salt it's usually smaller, and in an alloy it also counts how the atoms share the space.", "Our own script averages the atoms' charges, and gives any maximum of the density on a bond between two like atoms of a non-metal or metalloid to those atoms.", "The remaining notes are on the crystal's structure and ground state.", "The gap in r²SCAN is typically 20 to 30% too narrow, by our tests."], "structure": {"cell": {"a": 9.224, "b": 13.118, "c": 3.73}, "sites": [["Y", "4g", 0.2206, 0, 0], ["Y", "4j", 0, 0.3681, 0.5], ["C", "4e", 0.25, 0.25, 0], ["N", "4h", 0.3458, 0, 0.5], ["N", "8p", 0.1689, 0.324, 0], ["Br", "4j", 0, 0.1267, 0.5]], "relaxed_in": "r²SCAN", "starting_structure": "a calculated one, made by putting other elements into a structure from the Materials Project or the Crystallography Open Database and relaxing it with the learned potential PET-OMat"}, "values": {"mean_charges_e": {"Y": 2.08, "C": 1.79, "N": -1.72, "Br": -0.78}, "charges_of_unlike_sites_e": {"N1": -1.81, "N2": -1.68}, "mean_basin_volumes_Å3": {"Y": 13.9, "C": 6.0, "N": 15.9, "Br": 31.2}}, "ground_state": {"method": "r²SCAN", "program": "our DFT code", "energy_above_hull_meV_per_atom": 0, "magnetic_order": "none"}, "run_times": {"this_property": ["Our DFT code, r²SCAN single point with Bader charges (14 atoms, 168 k-points): 11 s on 4 vCPUs (AMD EPYC)."]}}